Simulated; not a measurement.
{"formula": "Ba3Bi2O", "space_group": "Pbam", "property": "orbital make-up of the electronic states", "method": {"name": "r²SCAN+rVV10, with Löwdin's projections of the states", "program": "our DFT code", "known_error": "In our tests on 61 crystals, our DFT code and VASP agreed within 0.05 eV on a centre and 1 point on a share nine times in ten, but another choice of orbitals often changes a share by 10 to 60% of itself, and typically moves a centre by 0.1 eV, or by 0.3 for an early metal's d and 0.7 for a metal's p."}, "notes": ["Our DFT code projects the states on free atoms' orbitals, made orthogonal by Löwdin's method, and our own script averages over energy, so counts and shares are approximate.", "A shell's centre is the mean energy of the middle 80% of its filled states, over all its element's atoms, and its marks are the means around their 10% and 90% points. Its count includes its share of the bonds, so a formally empty shell has one too.", "What a shell has below the lowest energy that is counted, as in the 2s bands of N, O and F, is left out, so its count can be short.", "Energies are from the valence-band top, and states are counted down to −12 eV, or −17 for Ba 5p and Bi 6s. A shell may have gaps between its marks, so its centre is a mean and needn't be a level. Weight in a distant band can pull a mark far out, and the centre too.", "The shares of the highest filled and the lowest empty state are means over any states that are degenerate with them. Those within 0.3 eV can differ, since a flatter band nearby can outweigh that state.", "The rest of the states lies in shells that aren't named, such as most elements' outer s, or in no orbital, as between the atoms. Most metals' empty p shells aren't projected on, so their neighbours' counts and shares take in part of that weight.", "The empty d shell of Ba is projected on for the shares, and not for the counts.", "The d shell of Ba is wide enough to take in part of the neighbours' states, so its weight in the filled states can be too high.", "These states are calculated without spin–orbit coupling, which would split Ba 5p and Bi 6p, and could mix or swap the make-up of the band edges.", "The remaining notes are on the crystal's structure and ground state.", "The ground state's band edges weren't searched for again with spin–orbit coupling, so its gap with that may be too wide. The ground state's two gaps alone don't show whether spin–orbit coupling has inverted the bands.", "Without spin–orbit coupling, the gap in r²SCAN+rVV10 of a compound of Pb, Bi or Po can be far wider than the real one, as it is in PbTe and Bi₂Te₃.", "With spin–orbit coupling a gap in r²SCAN+rVV10 is usually too narrow, unless the bands are inverted, so it needn't be nearer the real one than the gap without."], "values": {"filled_shells": {"Ba 5p": {"electrons_per_atom": 5.9, "centre_eV": -13.4, "lower_mark_eV": -13.8, "upper_mark_eV": -12.7}, "Bi 6s": {"electrons_per_atom": 1.8, "centre_eV": -10.2, "lower_mark_eV": -11.5, "upper_mark_eV": -9.4}, "Bi 6p": {"electrons_per_atom": 4.3, "centre_eV": -1.6, "lower_mark_eV": -2.8, "upper_mark_eV": -0.5}, "O 2p": {"electrons_per_atom": 5.3, "centre_eV": -2.64, "lower_mark_eV": -3.1, "upper_mark_eV": -2.1}}, "shares_within_0.3_eV_of_the_valence_band_top_percent": {"Bi 6p": 72, "Ba 5d": 20, "O 2p": 4, "the rest": 3}, "shares_within_0.3_eV_of_the_conduction_band_bottom_percent": {"Ba 5d": 45, "Bi 6p": 39, "Bi 6s": 5, "the rest": 10}, "shares_of_the_highest_filled_state_percent": {"Bi 6p": 75, "Ba 5d": 17, "O 2p": 6, "the rest": 2}, "shares_of_the_lowest_empty_state_percent": {"Ba 5d": 43, "Bi 6p": 33, "Bi 6s": 7, "the rest": 16}}, "structure": {"cell": {"a": 12.649, "b": 12.973, "c": 5.121}, "sites": [["Ba", "4g", 0.0325, 0.1702, 0], ["Ba", "4g", 0.1795, 0.5179, 0], ["Ba", "4h", 0.2445, 0.7357, 0.5], ["Bi", "4h", 0.0136, 0.3837, 0.5], ["Bi", "4h", 0.1162, 0.974, 0.5], ["O", "4g", 0.2291, 0.1892, 0]], "relaxed_in": "r²SCAN+rVV10", "starting_structure": "a guess, made by putting other elements into another crystal's structure, and relaxing or resizing it with learned potentials"}, "ground_state": {"method": "r²SCAN+rVV10", "program": "our DFT code", "energy_above_hull_meV_per_atom": 28, "magnetic_order": "none"}, "notes_on_the_results": {"notes": ["The highest energy at which Ba 5p holds most of the states is −12.42 eV, and the next band begins 1.20 eV above that."]}, "run_times": {"this_property": ["Our DFT code, r²SCAN+rVV10 single point with density of states, 2 runs (24 atoms, 54 k-points, 275-point k-mesh for the density of states): 98 s to 1.7 min each on 16 vCPUs (AMD EPYC).", "Of these, the runs added for the analysis of the shells (methods run: r²SCAN+rVV10) used 26 vCPU-minutes.", "Of these, the runs added for the analysis of the band edges (methods run: r²SCAN+rVV10) used 27 vCPU-minutes.", "A calculation may also rest on runs that weren't added for it."]}}